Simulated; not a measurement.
{"film": "amorphous In–Ga–Zn oxide (In:Ga:Zn = 4:1:1)", "defect": "one H in an oxygen vacancy", "method": "Plane-wave PAW DFT in VASP 6.6.1, with the potentials In_d, Ga_d_GW, Zn, O and H, at 450 eV, in a periodic amorphous cell of about 72 metal atoms, made self-consistent at the one k-point (¼, ¼, ¼). Each run begins with a rough one in PBEsol, which in a charged cell gives a BRMIX warning, as it starts from neutral atoms. Every run is a single point at a structure that r²SCAN relaxed in our DFT code, in a cell that a learned potential had quenched. A defect's structure is a minimum from a search about one site. It needn't be the lowest there, nor its charge the stable one. The cell has one defect for about 100 O, and a uniform background cancels any charge. Its O are matched to the perfect film's by the least movement, which also names any vacant site, and a distance from the defect is from the nearest of that site and its H. r²SCAN and LAK are meta-GGAs, and HSE06 is a screened hybrid. A hyperfine coupling, as ESR or ENDOR sees it, is between the cell's one unpaired electron and a nucleus, with the atoms at rest, scalar relativity and no spin–orbit coupling. It has an isotropic (Fermi contact) part and a dipolar one, and its principal values include both. The core's polarisation is included for O, and left out for the metals. The nuclear g-factors are 5.586 for ¹H, −0.758 for ¹⁷O, 1.231 for ¹¹⁵In, 1.344 for ⁶⁹Ga and 0.350 for ⁶⁷Zn, from PySCF's table. An atom's spin is that within its own sphere, so the atoms' spins add up to less than one, and H's small sphere holds only about 37% of a neutral H atom's. The spread is the share of the atoms over which the spin lies, by the participation ratio of their spins' sizes. The pattern's standard deviation is that in field of all the ESR lines together, resolved splittings included, from the couplings of all the cell's In, Ga and H, taken as those isotopes, over all directions, at a g of 2 and in a much greater field. It isn't one line's width, and where one nucleus gives most of it, ESR may see separate lines. In, Ga and Zn count as bonded to O within 2.65, 2.35 and 2.5 Å, and to H within 2.45, 2.2 and 2.25, and H to O within 1.3. Sites with no such form, which can be most of them, give no value. Two sites that lead to one form count once, and a quantity is over those that have it in all its methods.", "film's_making": "The film is modelled by 7 cubic, periodic and stoichiometric cells of 174 atoms, with no surface and no hydrogen of their own. A learned potential cooled each from a melt, at 10 K/ps from 1,900 to 700 K, at no pressure. 1 more of this film's cells was dropped for beginning to crystallise. r²SCAN relaxed the cells to zero pressure, though a cube keeps a shear stress of about 1 GPa, and aged them: it put a vacancy (neutral, and +2) or a proton at each O, or a hydride beside each metal atom, relaxed, undid that and relaxed again, and kept any form that was over 0.04 eV lower with no O–O or metal–metal bond. A wider search can still find lower ones. A sputtered or ALD film isn't made so, and its structure may differ.", "known_errors": "Such a form is almost never the stable one, and many sites have none. Of about 2,100, 99% lay over the mean of the two neighbouring charges in HSE06, and a neutral H atom by 1.7 to 3.2 eV. In eight small radicals in r²SCAN, each element's largest principal values were on average within 3% of those of PySCF with all electrons. In another, whose spin lies in a p orbital of O, r²SCAN's isotropic part there was 50% too large, and HSE06's 4%. At a Zn with spin in its d shell, the core's term that is left out can exceed the isotropic coupling. In six defects' cells in r²SCAN, four k-points moved the largest isotropic coupling by at most 3%, though in three the gap closed, so a larger cell, which wasn't tried, might not hold the electron so. LAK's and HSE06's values are at r²SCAN's structure, and would differ at their own. No second code has repeated a film.", "lab_check": "Against the largest principal values at ten nuclei, of interstitial Zn in ZnSe, H in CaF₂, muonium in MgO and the radicals ZnH, GaO and InO, HSE06's median miss was 5%, with eight within 30%, which passes our bars of 15% and three quarters. r²SCAN's was 5%, and LAK's 6%. But the only Ga and In among them, in GaO and InO, were 46 and 68% too small in HSE06, 30 and 44% in r²SCAN, and 10 and 12% in LAK. We found no measured coupling of a vacancy, or in a film.", "summary_of": "Hyperfine couplings", "density_g/cm³": 6.37, "cells": 5, "the standard deviation of the whole ESR pattern at charge 0 (with one electron trapped on metals), in mT": {"values": 10, "how_many_of_those_are_of_a_form_that": {"relaxes to another structure in HSE06": 3, "is shallow in r²SCAN, and may ionise in a larger cell": 6, "lies over another that a wider search found at its site": 3, "relaxes to another structure in HSE06, and ionises": 1, "is a separate and much higher structure": 2}, "mean": {"r²SCAN": 214.7, "LAK": 218.5, "HSE06": 230.8}, "standard_deviation": {"r²SCAN": 128.4, "LAK": 138.1, "HSE06": 137.0}, "least": {"r²SCAN": 81.3, "LAK": 81.6, "HSE06": 82.7}}, "¹H's isotropic coupling at an H that isn't a hydroxyl's at charge 0 (with one electron trapped on metals), in MHz": {"values": 10, "how_many_of_those_are_of_a_form_that": {"relaxes to another structure in HSE06": 3, "is shallow in r²SCAN, and may ionise in a larger cell": 6, "lies over another that a wider search found at its site": 3, "relaxes to another structure in HSE06, and ionises": 1, "is a separate and much higher structure": 2}, "mean": {"r²SCAN": 40, "LAK": 35, "HSE06": 34}, "standard_deviation": {"r²SCAN": 34, "LAK": 31, "HSE06": 31}, "least": {"r²SCAN": 9, "LAK": 7, "HSE06": 6}, "most": {"r²SCAN": 102, "HSE06": 91}}, "¹¹⁵In's isotropic coupling at the metal with the most spin at charge 0 (with one electron trapped on metals), in MHz": {"values": 5, "how_many_of_those_are_of_a_form_that": {"relaxes to another structure in HSE06": 1, "is shallow in r²SCAN, and may ionise in a larger cell": 3, "lies over another that a wider search found at its site": 2}, "mean": {"r²SCAN": 2816, "LAK": 2934, "HSE06": 3039}, "standard_deviation": {"r²SCAN": 1268, "LAK": 1383, "HSE06": 1316}, "least": {"r²SCAN": 1502, "LAK": 1493, "HSE06": 1728}}, "⁶⁹Ga's isotropic coupling at the metal with the most spin at charge 0 (with one electron trapped on metals), in MHz": {"values": 5, "how_many_of_those_are_of_a_form_that": {"is shallow in r²SCAN, and may ionise in a larger cell": 3, "relaxes to another structure in HSE06, and ionises": 1, "is a separate and much higher structure": 2, "relaxes to another structure in HSE06": 2, "lies over another that a wider search found at its site": 1}, "mean": {"r²SCAN": 1390, "LAK": 1472, "HSE06": 1412}, "standard_deviation": {"r²SCAN": 501, "LAK": 534, "HSE06": 508}, "least": {"r²SCAN": 964, "LAK": 1034, "HSE06": 1002}, "most": {"r²SCAN": 2039, "LAK": 2194, "HSE06": 2098}}}